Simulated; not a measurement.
{"formula": "Co3CuN", "space_group": "Pm-3m", "property": "magnetic moments under pressure", "method": {"name": "r²SCAN, from cells of slightly less and more volume with the shape and atoms relaxed, at 0 K", "program": "dft", "known_error": "In our tests of r²SCAN on three strongly magnetic metals, the net moment's fall with pressure was within 12% of the measured one in two of them, but three times too small in YFe₂, and in 29 crystals whose d ln m/d ln V was 1 or more, another meta-GGA found no magnetic order in half, and typically differed by a factor of two in the rest."}, "notes": ["The remaining notes are on the crystal's structure and ground state.", "r²SCAN can give a metal moments that are too large, or that the real one lacks, and can choose the wrong order.", "r²SCAN puts the magnetic metals Cr, Fe and Co too low in energy beside many of their compounds, so this crystal's energy above the hull may be too high."], "caution": "Some of these results are doubtful; see the notes after them.", "values": {"log_moment_slope_with_log_volume": null, "hydrostatic_bulk_modulus_GPa": 214}, "structure": {"cell": {"a": 3.722}, "sites": [["Co", "3c", 0, 0.5, 0.5], ["Cu", "1a", 0, 0, 0], ["N", "1b", 0.5, 0.5, 0.5]], "relaxed_in": "r²SCAN", "starting_structure": "a calculated one from the Materials Cloud three-dimensional crystals database, as copied in the data set Massive Atomic Diversity"}, "ground_state": {"method": "r²SCAN", "program": "dft", "energy_above_hull_meV_per_atom": 51, "magnetic_order": "ferromagnetic"}, "notes_on_the_results": {"notes": ["With 2% less and more volume (steps of 0.02 in ln V), and the shape and atoms relaxed, in the same magnetic order, the pressure changes by +4.60 and −3.96 GPa, which is a bulk modulus of 214 GPa.", "The integral of the spin density's size, which is 1.13 μB per atom, changes by −0.84% when squeezed and by +1.60% when stretched. Those make no single slope, as where the spin state changes. The squeezed side alone gives a d ln m/d ln V of 0.42 and the stretched side 0.80, and neither counts as a result."]}, "run_times": {"this_property": ["r²SCAN relaxation in a fixed cell, 3 runs (5 atoms, 13×13×13 k-mesh, spin-polarised, 1 step): 7 to 8 s each on 16 vCPUs (AMD EPYC), summing to 22 s."]}}